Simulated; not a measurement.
{"formula": "Cs(NH3)OH", "space_group": "C2/m", "property": "spin–orbit splittings at the band edges", "method": {"name": "r²SCAN with spin–orbit coupling", "program": "dft", "known_error": "In our tests on 11 semiconductors with no atom heavier than tellurium, r²SCAN's split-off energies were typically 5% under the measured ones (in Carrier and Wei, arXiv:cond-mat/0403409), while its gaps are usually too narrow, and its spin splittings have had only one test against measurement (Sakano et al., arXiv:1205.3005)."}, "notes": ["The bands, and so the gap, were made self-consistent with spin–orbit coupling, with no atom moved.", "The crystal has an inversion, which with time reversal keeps every level twofold, so no band's spins are split.", "Coordinates of k are in the reciprocal axes of the conventional cell.", "The remaining notes are on the crystal's structure and ground state.", "The gap in r²SCAN+rVV10 is typically 20 to 30% too narrow, by our tests."], "caution": "The crystal's structure or ground state is in some doubt; see the notes after the results.", "values": {"r²SCAN_gap_without_the_coupling_eV": 4.48, "r²SCAN_gap_with_the_coupling_eV": 4.48, "valence_top_at": "near k = (0, 0, 0.33)", "conduction_bottom_at": "Γ", "valence_spin_splitting_meV": 0, "valence_spin_splitting_coefficient_α_eV_Å": 0, "conduction_spin_splitting_meV": 0, "conduction_spin_splitting_coefficient_α_eV_Å": 0}, "structure": {"cell": {"a": 9.539, "b": 5.29, "c": 8.316, "beta": 124.4}, "sites": [["Cs", "4i", 0.0746, 0, 0.3225], ["O", "4i", 0.2718, 0, 0.7579], ["N", "4i", 0.3351, 0, 0.1564], ["H", "4i", 0.3083, 0, 0.0179], ["H", "4i", 0.3921, 0, 0.813], ["H", "8j", 0.2179, 0.3416, 0.8274]], "relaxed_in": "r²SCAN+rVV10", "starting_structure": "a calculated one from the Alexandria database"}, "ground_state": {"method": "r²SCAN+rVV10", "program": "dft", "energy_above_hull_meV_per_atom": 24, "magnetic_order": "none"}, "notes_on_the_results": {"notes": ["Without the coupling, neither edge is a threefold level that lies clear of the other bands, so no split-off energy is given.", "The remaining notes are on the crystal's structure and ground state.", "The crystal lies 24 meV per atom above another structure of this formula, one from the Materials Project in space group P2_1/c."]}, "run_times": {"this_property": ["r²SCAN single point, 2 runs (14 atoms): 10 s (60 k-points) and 23 s (240 k-points) on 4 vCPUs (Intel Xeon).", "r²SCAN single point with band energies (14 atoms, 60 k-points, bands at 113 k-points): 8 s on 16 vCPUs (Intel Xeon).", "r²SCAN single point with band energies (14 atoms, 60 k-points, bands at 16 k-points): 11 s on 4 vCPUs (Intel Xeon).", "r²SCAN+SOC single point with band energies (14 atoms, 60 k-points, with a search for the band edges over many further k-points): 10 s on 16 vCPUs (Intel Xeon).", "Together these used 7.7 vCPU-minutes."]}}